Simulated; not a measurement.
{"fragment": "SiH3SiH2SiH2", "formula": "Si3H7", "covered_by": "O*, 23 in the cell, or 17.0 a nm²", "face": "Mo₃Si(110)", "about": "Part of a network of reactions for the thermal atomic layer deposition of Mo3Si on itself. The slab was cut from the crystal at rev-vdW-DF2's lattice (a = 4.891 Å), and is 6.7 Å thick, with its lowest 44% of atoms held and Si outermost. In rev-vdW-DF2 it had the lowest surface energy of 15 endings of 5 low-index faces that aren't polar, each in its smallest cell, at chemical potentials midway between those of the film's equilibria with its two neighbouring solids. In rev-vdW-DF2's tests of this slab with Cl, CO and an adatom, a finer k-mesh than the energies' moved an energy of adsorption by up to 0.008 eV (0.5%), a wider cell (where the site was the same) by 0.005 eV (0.3%), and more held layers by 0.05 eV (3.1%), where the percentages are of those energies' mean size.", "method": "Plane-wave PAW DFT in our DFT code. rev-vdW-DF2 made the structures and vibrations, from starts that learned potentials proposed, and r²SCAN+rVV10, optB88-vdW and RPBE are single points on those structures. optB88-vdW is close kin to rev-vdW-DF2, so their agreement shows little. RPBE has no dispersion, so it binds large fragments too weakly, to the slab and to each other. A star marks what is adsorbed. Energies are electronic, with no zero-point energy unless they say so. PET-MAD ran with D3 dispersion. The slab is Mo48Si24, with its lowest 32 atoms held, in a cell of 1.35 nm² by 27.5 Å, with a dipole correction. Its k-mesh is 2×2 shifted for structures and 3×3 shifted for energies, which are extrapolated from a Gaussian smearing of 0.2 eV. Each energy had a search for lower electronic states. rev-vdW-DF2's also tested for a magnet, and the other methods have spin only where it found one. In a bond or a structure the slab's atoms are marked (s) and the layer's (l), and z is from the slab's highest atom under the layer alone. Atoms count as bonded within 1.22 times the sum of their covalent radii plus 0.1 Å, and hollows of different stacking aren't told apart. Wavenumbers are with the slab held still, so by the reduced mass the stretch of a bond to one of its atoms is too low, by up to about half where that atom is much the lighter. The layer is held still too, so the stretch of a heavy atom's bond to one of its light atoms can be several times too low. The layer's copies are spectators, and whatever the equation names is added to them. Every structure has that same count, which stay whole on the slab but are arranged anew, and its energy is taken against the layer alone, as its own search arranged it, which needn't be the lowest way. What is added can squeeze the spectators into the rest of a small cell, which can cost more than on a wide face at this coverage. Only a metal atom that is added, bare or in a complex, may bond to spectators, and not if one of its ligands is their like. Any other bond to one counts as another species, and so as another step. Whether such a layer would form, or last at a process's temperature, isn't tested here.", "the_layer_alone_in_rev-vdW-DF2": {"copies_by_their_bonds": {"O to 2 Mo and 1 Si": 15, "O to 1 Mo and 1 Si": 3, "O to 2 Si": 2, "O to 1 Mo and 2 Si": 1, "O to 4 Mo and 1 Si": 1, "O to 3 Mo and 1 Si": 1}, "copies_under_a_slab_atom": 3, "it_rebuilds_the_face": "It moves atoms of the slab by up to about 1.2 Å."}, "known_errors": ["Against 9 binding energies of H, O and small molecules on Ru, Rh and Ir, derived from measurements, the mean absolute error was 0.33 eV (29% of the mean size) in rev-vdW-DF2, 0.49 (43%) in r²SCAN+rVV10, 0.33 (29%) in optB88-vdW and 0.29 (25%) in RPBE. In rev-vdW-DF2, all of them were too strong. RPBE's error is mostly that of NH₃ and two alkanes, which it binds too weakly or not at all. In rev-vdW-DF2, 7 differences between them of over 0.2 eV (0.61 on average) were 25% off, and 100% had the right sign. So rev-vdW-DF2 missed our pass mark (0.2 eV and 25%, with differences under 50% off and 85% right in sign). Trends between faces are barely tested. No measured case had a halogen, a precursor or a large ligand, or was on Mo or a compound.", "That check is of clean faces. Among spectators only two values were checked, water's binding among O on Ru and CO's barrier to burning among O on Rh (with 0.44 of a layer, against the measured 0.5), and the mean absolute error was 0.18 eV (20% of the mean size) in rev-vdW-DF2, 0.33 (37%) in r²SCAN+rVV10, 0.18 (21%) in optB88-vdW and 0.27 (30%) in RPBE. These are too few for a pass.", "A lower arrangement may exist. A fragment that is no step's reactant has seldom had such a start.", "Of 161 random states and tops on covered faces, a search twice as long from another seed found one lower by over 0.1 eV for 29 (18%), by 1.12 eV at most, and only a higher one for 25. It found one for 1 of the 2 that had none.", "In 14 random cases with no spin in the narrower cells, VASP's r²SCAN+rVV10 gave the saddles' heights over their two ends within 0.008 eV of this program's on average (1.0% of their mean size), and 0.04 eV at worst."], "search": "The learned potential PET-MAD relaxed 120 starts, and then 64 changes to the lowest. Some were set aside, as two spectators came within bonding distance (54 starts); it bonded to a spectator (37 starts); one of the slab's atoms left its site (23 starts). Another learned potential relaxed the lowest again. DFT relaxed 3 of the proposed structures.", "reaction": "3 SiH4(g) → SiH3SiH2SiH2* + 2.5 H2(g)", "its_energy_eV": {"covered": {"r²SCAN+rVV10": -2.04, "optB88-vdW": -2.59, "RPBE": -1.8, "signs": "agree"}, "clean": {"rev-vdW-DF2": -1.97, "r²SCAN+rVV10": -2.07, "optB88-vdW": -1.69, "RPBE": -0.87}}, "rise_from_the_clean_face_eV": {"r²SCAN+rVV10": 0.03, "optB88-vdW": -0.91, "RPBE": -0.93, "signs": "too near zero to tell"}, "in_rev-vdW-DF2": {"bonded": "Si to 1 Si", "bonded_on_the_clean_face": "Si to 2 Mo and 1 Si; H to 1 Mo (×2); Si to 2 Mo and 2 Si", "bonds_to_the_slab_Å": {"Si1–Si(s)": [2.34]}, "own_bonds_Å": {"Si1–H2": 1.5, "Si1–H3": 1.49, "Si1–Si4": 2.35, "Si4–H5": 1.5, "Si4–H6": 1.49, "Si4–Si7": 2.35, "Si7–H8": 1.5, "Si7–H9": 1.49, "Si7–H10": 1.49}, "bader_charge_e": 0.57, "bader_charges_e": {"Si1": 1.52, "Si4": 1.45, "Si7": 2.06}, "work_function_eV": {"the_layer_alone": 6.03, "with_it": 6.11}, "wavenumbers_cm-1": "43 53 68 84 112 130 187 271 381 414 421 454 512 526 608 628 695 725 852 895 904 912 930 2100 2109 2128 2157 2160 2171 2187", "to_the_nearest_spectators_Å": ["H6–O(l) 2.58", "H6–O(l) 2.81", "Si4–O(l) 2.83"], "structure_Å": "Si1 0.00 0.00 2.70; H2 -1.25 -0.54 3.35; H3 1.13 -0.88 3.13; Si4 0.35 2.28 3.14; H5 -0.75 2.67 4.08; H6 0.18 3.11 1.92; Si7 2.47 2.60 4.09; H8 2.33 3.33 5.39; H9 3.33 3.43 3.19; H10 3.13 1.29 4.37; Si(s) -0.33 -0.74 0.51; O(l) -0.05 2.50 -0.58; O(l) 2.22 4.01 0.22; O(l) 2.38 1.18 1.51"}, "notes_on_the_results": {"doubts": ["SiH3SiH2SiH2*, with the layer, moves an atom of the slab by about 1.6 Å, so it doesn't simply lie on the face as that was cut."]}, "run_times": ["a search for a fragment's layers with the learned potential PET-MAD (104 atoms): 3,660 s on 16 vCPUs (AMD EPYC).", "anneals by molecular dynamics, and relaxations with a learned potential, and not DFT (95 atoms): 125 s on one shared H100.", "relaxations with a learned potential, and not DFT, 2 runs (95 to 105 atoms): 2 to 3 s each on one shared H100.", "rev-vdW-DF2 relaxation of a slab in our DFT code, 8 runs (95 to 105 atoms): 105 to 316 s each on 16 vCPUs (AMD EPYC, Intel Xeon).", "rev-vdW-DF2 single point on a slab in our DFT code, with a search for lower electronic states, 4 runs (95 to 105 atoms): 29 to 974 s each on 16 vCPUs (AMD EPYC, Intel Xeon).", "a search for a fragment's poses with the learned potential PET-MAD (82 atoms): 605 s on 16 vCPUs (AMD EPYC).", "a search for a fragment's poses among spectators with the learned potential PET-MAD (105 atoms): 1,376 s on 16 vCPUs (AMD EPYC).", "r²SCAN+rVV10 single point on a slab in our DFT code, with a search for lower electronic states, 2 runs (95 to 105 atoms): 358 to 535 s each on 16 vCPUs (Intel Xeon).", "optB88-vdW single point on a slab in our DFT code, with a search for lower electronic states, 2 runs (95 to 105 atoms): 66 to 104 s each on 16 vCPUs (AMD EPYC, Intel Xeon).", "RPBE single point on a slab in our DFT code, with a search for lower electronic states, 2 runs (95 to 105 atoms): 48 to 59 s each on 16 vCPUs (AMD EPYC).", "rev-vdW-DF2 force constants of an adsorbate by finite differences in our DFT code, 2 runs (105 atoms): 455 to 529 s each on 16 vCPUs (AMD EPYC)."]}